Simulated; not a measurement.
{"formula": "Ba2CaWO6", "space_group": "I4/m", "property": "point defect", "of": {"defect": "W on Ca's site"}, "method": {"name": "r²SCAN supercell at one k-point, searched from several starting structures in PBEsol, corrected for its size, and set against HSE06's band edges", "program": "VASP 6.6.1, with our DFT code for the band edges and the permittivity, and pydefect 0.10.1 for the correction", "known_error": "This sort of defect wasn't checked systematically, but donors' levels deeper than 0.1 eV were 0.4 eV from measured ones on average, and anion vacancies' 0.6 eV; formation energies were 0.5 eV off for Schottky and Frenkel pairs, nearly all in halides, and a like calculation of neutral oxygen vacancies was 0.8 eV off."}, "notes": ["Charges from +5 to +2 were calculated, in a supercell of 60 atoms whose images lie 10.3 Å apart. There, at one mean-value k-point, away from Γ, VASP relaxed 13 defect structures with PBEsol, and then, with r²SCAN, the best at each charge that the defect held. A relaxation stops, often at its first step in the second functional, once it is predicted to gain under 4 meV more in the first or 8 meV in the second, and that gain is counted. One that runs out of steps may have up to 50 meV left. The size correction (after Kumagai and Oba) uses a static permittivity of 24 to 27 by axis.", "Where W has a partly filled d or f shell, its levels are less sure, since r²SCAN misplaces such a shell.", "The remaining notes are on the crystal's structure and ground state.", "In a wide-gap oxide of Ti, V, Nb, Ta, Mo or W, the gap in r²SCAN is typically 0 to 15% below the measured edge of absorption, by our tests."], "caution": "Some of these results are doubtful; see the notes after them.", "values": {"host_band_gap_eV": 4.33, "stable_charges": [4, 3, 2], "further_charges_may_be_stable": true, "transition_levels": [{"charges": "+4/+3", "above_valence_band_eV": null, "below_conduction_band_eV": null}, {"charges": "+3/+2", "above_valence_band_eV": null, "below_conduction_band_eV": null}], "growth_for_these_energies": {"favours_the_defect": "most", "chemical_potentials_from_elements_at_0_K_eV": {"W": 0.0, "Ca": -3.49}, "in_equilibrium_with": ["elemental W", "solid Ba₃W₂O₉ from the Materials Project"]}, "opposite_growth": {"chemical_potentials_from_elements_at_0_K_eV": {"W": -9.96, "Ca": -5.34}, "in_equilibrium_with": ["O₂ gas at 1000 K and 1 bar", "solid CaO from the Materials Project", "solid BaO from the Materials Project"], "adds_to_formation_energy_eV": 8.11}, "unpaired_electrons": {"+4": 0, "+3": 1}}, "structure": {"cell": {"a": 5.928, "c": 8.44}, "sites": [["Ba", "4d", 0, 0.5, 0.25], ["Ca", "2a", 0, 0, 0], ["W", "2b", 0, 0, 0.5], ["O", "4e", 0, 0, 0.2716], ["O", "8h", 0.2442, 0.2998, 0]], "relaxed_in": "r²SCAN", "starting_structure": "a measured one from the Crystallography Open Database"}, "ground_state": {"method": "r²SCAN", "program": "our DFT code", "energy_above_hull_meV_per_atom": 0, "magnetic_order": "none"}, "notes_on_the_results": {"notes": ["Aligned by the mean electrostatic potential, HSE06's valence-band top lies 0.72 eV below r²SCAN's, and its conduction-band bottom 0.35 eV above r²SCAN's, whose gap is 3.25 eV with the supercell's settings. These values leave out spin–orbit coupling, which narrows the ground state's gap by 0.02 eV. Unless it is said below, a deep level stays put while those edges move, so its depth changes by that edge's shift.", "It isn't known whether the defect can turn negative.", "At a charge of +4, it has 6 O at 1.93 to 1.97 Å, where Ca had 6 O at 2.29 Å. At a charge of +3 the defect has the localised electron. 62% of its orbital is on one W, with 8% on another W and 13% in all on two O nearby. The first W's 6 bonds to O, of 1.83 to 2.29 Å, change by between −0.04 and +0.09 Å.", "The following capture's numbers are only for information, and aren't settled, since the energy of one of its two charges isn't. At a charge of +3 the defect can capture a hole from the valence-band top, which frees 4.04 eV. The atoms then move, by 2.6 amu^½ Å in mass-weighted distance, and give 0.83 eV to phonons, so the emission peaks at 3.21 eV. Of that relaxation, 0.37 eV is the correction for the cell's size, mostly for the ions' polarisation beyond it. The motion and its forces are only those within the cell. By the forces that set off that motion, the phonons' mean energy is 79 meV, and so the Huang–Rhys factor is 11. That makes the band 0.60 eV wide at half its height in the cold, and 0.63 eV at 300 K. The two states' parabolas cross 3.1 eV up, which is the classical barrier to capture without light. Any error in HSE06's gap passes into these energies.", "These further numbers aren't settled. By r²SCAN's own states, at +5, +4, +3 and +2, without the trapped one, the metastable (+3/+2) lies 0.13 eV below the conduction-band bottom, and (+4/+2) lies 0.03 eV below the conduction-band bottom.", "An electron traps itself beside it by 0.29 eV, and in the perfect crystal by 0.20 eV, so the defect hardly binds it, and the energy and levels at a charge of +3 aren't counted. Whether a charge more negative than +2 is stable isn't known, since that turns on an energy that this method can't give.", "These numbers aren't settled, and are only for information. With the Fermi level at the valence-band top, the formation energy came out at −10.70 eV at a charge of +3, −6.54 eV or less at +2, −2.28 eV or less at +1 and 2.03 eV or less at 0. A bound isn't a run's energy, but that of the next charge with a weakly bound carrier added. A localised carrier's energy is from an orbital of the distorted cell without it, and moves with its band edge from r²SCAN to HSE06. Counted from the valence-band top, the runs put the level (+4/+3) at 4.04 eV.", "O₂ is taken as no richer than at 1000 K and 1 bar, and all else is at 0 K. With the Fermi level less than 3.68 eV above the valence-band top its energy is below zero, so it would form until it had pushed the Fermi level back.", "At a charge of +5, where it isn't stable, the last carriers may be the band's own, which only so small a cell holds near the defect. Each charge's spin was chosen at a k-point that splits degenerate levels, and in PBEsol unless another came close there, so a higher one may be the true one. Only the nearest neighbours are listed, so longer bonds may be left out. In such a compound of W, HSE06's gap may be too wide as well as too narrow, and the levels' depths err with it. The edges' error also passes into the formation energies of charged states, and of those with a shallow or localised carrier."]}, "run_times": {"this_property": ["Our DFT code, HSE06 single point with band energies (10 atoms, 4×4×4 k-mesh, bands at 1 k-point): 28 s on 16 vCPUs (AMD EPYC).", "Our DFT code, r²SCAN single point with band energies (10 atoms, 5×5×5 k-mesh, bands at 4 k-points): 5 s on 4 vCPUs (AMD EPYC).", "Our DFT code, r²SCAN DFPT Γ-point phonons, permittivity and Born charges with their ground state (10 atoms, 4×4×4 k-mesh, further k-points of its own for the field's response): 15 s on 16 vCPUs (AMD EPYC).", "pydefect, finite-size charge corrections, 26 runs: 2 to 3 s each on 4 vCPUs (AMD EPYC), summing to 60 s.", "Its runs, timed or not, include those on the perfect crystal, and any on an element, but not those behind its hull of competing phases."]}}